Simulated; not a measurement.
{"formula": "MgGa2Te4", "space_group": "I-4", "property": "Seebeck coefficient against doping and temperature", "of": {"carriers": "electrons"}, "method": {"name": "Boltzmann equation at a constant relaxation time, on r²SCAN's bands with spin–orbit coupling and without rVV10", "program": "The DFT code and BoltzTraP2 26.3.1", "known_error": "In our only tests with gaps over 1 eV in r²SCAN, on three oxides and TiCoSb, whose gaps reach 2.2 eV, it fell short of all 14 measured coefficients, typically by a third."}, "notes": ["BoltzTraP2 interpolated the bands from 232 k-points that symmetry leaves distinct, and misses further points near the edges by about 1 meV.", "Each mass is that of one parabolic band with as many electrons and the same conductivity or Seebeck coefficient.", "The values without an axis are for grains of all orientations side by side.", "While one sign of carrier conducts, the coefficient depends on how the relaxation time changes with energy, and not on its length. The second set of values has scattering in proportion to the density of states, which in doped crystals missed measurements by more, nearly always falling short, and sometimes had the wrong sign.", "Doping only moves the Fermi level in the static crystal's bands, which is crude at 10²¹ per cm³. Phonon drag and polarons are left out, and whether the crystal can be so doped or so heated isn't calculated.", "The remaining notes are on the crystal's structure and ground state.", "The gap in r²SCAN+rVV10 is typically 20 to 30% too narrow, by our tests.", "With spin–orbit coupling a gap in r²SCAN+rVV10 is usually too narrow, so it needn't be nearer the real one than the gap without."], "values": {"net_doping_per_cm3": [1e+18, 1e+19, 1e+20, 1e+21], "seebeck_coefficient_microvolt_per_K": {"300 K": [-449, -259, -111, -48], "600 K": [-574, -378, -203, -92], "900 K": [-656, -459, -272, -128]}, "seebeck_coefficient_with_scattering_by_density_of_states_microvolt_per_K": {"300 K": [-365, -182, -53, 6], "600 K": [-476, -281, -110, -8], "900 K": [-545, -348, -163, -31]}, "seebeck_coefficient_by_axis_microvolt_per_K": {"a": {"300 K": [-448, -259, -113, -52], "600 K": [-578, -383, -208, -99], "900 K": [-664, -467, -280, -135]}, "c": {"300 K": [-450, -259, -107, -39], "600 K": [-565, -369, -191, -77], "900 K": [-639, -442, -254, -108]}}, "conductivity_over_relaxation_time_1e18_per_ohm_m_s": {"300 K": [0.055, 0.54, 5.2, 39], "600 K": [0.05, 0.5, 4.8, 37], "900 K": [0.044, 0.43, 4.2, 33]}, "conductivity_over_relaxation_time_by_axis_1e18_per_ohm_m_s": {"a": {"300 K": [0.054, 0.53, 5.1, 42], "600 K": [0.05, 0.5, 4.8, 40], "900 K": [0.045, 0.45, 4.3, 36]}, "c": {"300 K": [0.057, 0.57, 5.4, 34], "600 K": [0.051, 0.5, 4.7, 31], "900 K": [0.041, 0.41, 3.9, 27]}}, "undoped_seebeck_coefficient_microvolt_per_K": {"900 K": -141}, "undoped_seebeck_coefficient_with_scattering_by_density_of_states_microvolt_per_K": {"900 K": -312}, "undoped_seebeck_coefficient_by_axis_microvolt_per_K": {"a": {"900 K": -172}, "c": {"900 K": -80}}, "undoped_conductivity_over_relaxation_time_1e18_per_ohm_m_s": {"900 K": 0.00061}, "undoped_conductivity_over_relaxation_time_by_axis_1e18_per_ohm_m_s": {"a": {"900 K": 0.00061}, "c": {"900 K": 0.0006}}, "undoped_carriers_of_each_sign_per_cm3": {"900 K": 7900000000000000.0}, "fermi_level_above_the_conduction_band_bottom_eV": {"300 K": [-0.06, 0.0, 0.11, 0.32], "600 K": [-0.19, -0.07, 0.07, 0.29], "900 K": [-0.36, -0.18, 0.01, 0.26]}, "conductivity_mass_in_electron_masses": {"300 K": [0.52, 0.52, 0.54, 0.72], "600 K": [0.56, 0.56, 0.59, 0.77], "900 K": [0.65, 0.65, 0.67, 0.85]}, "seebeck_mass_in_electron_masses": {"300 K": [0.71, 0.73, 0.88, 1.6], "600 K": [0.93, 0.95, 1.1, 1.6], "900 K": [1.2, 1.2, 1.3, 1.6]}, "highest_power_factor_over_relaxation_time_1e10_W_per_m_K2_s": {"300 K": 9.2, "600 K": 31, "900 K": 54}, "doping_at_that_power_factor_per_cm3": {"300 K": 1e+21, "600 K": 1e+21, "900 K": 1e+21}, "seebeck_coefficient_at_that_power_factor_microvolt_per_K": {"300 K": -48, "600 K": -92, "900 K": -128}, "with_a_coefficient_of_at_least_100_microvolt_per_K": {"highest_power_factor_over_relaxation_time_1e10_W_per_m_K2_s": {"300 K": 6.6, "600 K": 31}, "doping_at_that_power_factor_per_cm3": {"300 K": 1e+20, "600 K": 8e+20}, "seebeck_coefficient_at_that_power_factor_microvolt_per_K": {"300 K": -101, "600 K": -100}}, "gap_of_these_bands_eV": 1.52}, "structure": {"cell": {"a": 6.17, "c": 11.737}, "sites": [["Mg", "2a", 0, 0, 0], ["Ga", "2b", 0, 0, 0.5], ["Ga", "2c", 0, 0.5, 0.25], ["Te", "8g", 0.2274, 0.2487, 0.6369]], "relaxed_in": "r²SCAN+rVV10", "starting_structure": "a calculated one, made by putting other elements into a structure from the Materials Project or the Crystallography Open Database and relaxing it with the learned potential PET-OMat"}, "ground_state": {"method": "r²SCAN+rVV10", "program": "dft", "energy_above_hull_meV_per_atom": 0, "magnetic_order": "none"}, "notes_on_the_results": {"notes": ["The bands have a gap of 1.52 eV, against a gap of 1.78 eV without spin–orbit coupling.", "Within 0.3 eV of their bottom, the conduction bands have minima at the zone-boundary point k = (0, 0, 1) (one valley), at the zone-boundary point k = (0, 0, 1) (one valley, 0.04 eV higher) and at the zone-boundary point k = (0.5, 0.5, 0) (2 valleys, 0.15 eV higher). Here k is in the reciprocal axes of the conventional cell. Valleys with a barrier of under 15 meV between them count as one.", "The undoped values hang on the gap, and the coefficient above all on the assumption that electrons and holes have the same relaxation time. At 900 K they hold only for a perfect crystal, since a real one's defects can outnumber so few carriers. At 300 and 600 K the gap is too wide for the sums to give them.", "The highest power factor is sought among the dopings of 10¹⁷ to 10²¹ per cm³ that give the coefficient the carriers' own sign, and leave the Fermi level within 0.5 eV of the gap. At 300, 600 and 900 K it is still rising at one of those limits. At 300 and 600 K its coefficient is under 100 μV/K in size, so the carriers' own conduction of heat would leave a poor thermoelectric."]}, "run_times": {"this_property": ["r²SCAN single point, 2 runs (7 atoms): 11 s (200 k-points) and 12 s (4×4×4 k-mesh) on 4 vCPUs (Intel Xeon).", "r²SCAN single point with band energies, 4 runs (7 atoms, 4×4×4 k-mesh): from 8 s (bands at 4 k-points) to 20 s (bands at 62 k-points) on 4 vCPUs, summing to 48 s.", "r²SCAN+SOC single point with band energies, 4 runs (7 atoms, 4×4×4 k-mesh): from 9 s (bands at 11 k-points) to 33 s (bands at 127 k-points) on 16 vCPUs (AMD EPYC), summing to 86 s.", "BoltzTraP2, band interpolation and Boltzmann transport (7 atoms, 14 bands, 232 irreducible k-points): 16 s on 4 vCPUs (AMD EPYC).", "BoltzTraP2, band interpolation and search for valleys (7 atoms, 14 bands, 232 irreducible k-points): 12 s on 4 vCPUs (AMD EPYC).", "Together these used 30 vCPU-minutes."]}}